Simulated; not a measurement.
{"material": "amorphous SiO₂/largely crystalline HfO₂ with an oxide layer of 75% Sr and 25% Ca", "family": "dipole layers between amorphous silica and largely crystalline hafnia", "design": {"dopant": "Sr", "codopant": "Ca", "share": 25}, "added_cations_1e14_per_cm2": {"Ca": 1.81, "Sr": 5.44}, "method": "Learned potentials made this structure. NEP89 quenched the two films, and PET-MAD relaxed them, and then, with every mass set to 25 u, melted the middle of the stack at 5000 K, held it at 3200 K for 4.5 ps, cooled it to 1400 K in 9 ps and then to 100 K, and relaxed it. r²SCAN at 500 eV (PAW, Γ point, dipole correction) then relaxed it for up to 12 steps, towards 0.12 eV/Å. Atoms tagged 0 stayed where the potentials put them, and those tagged 2 moved as one body. The undoped stacks' and crystalline oxides' values were calculated beforehand in the DFT code, with the same PAW files. A threshold shift is the vacuum step of a blank, which is the same stack with a layer of HfO₂, less this stack's.", "check_against_measurements": "This method missed its check: for six elements, differences between mean shifts were 0.32 V off, where 0.25 was allowed and predicting no change gives 0.44. That supports a large change's direction, and not its size. The other quantities are unchecked. No measured shift was compared for Ca. Measured with Sr alone, in other stacks: the most negative of five caps of unknown dose (Kirsch et al., Applied Physics Letters, 2008), whose shifts were 0.25 to 0.6 V in size (Sivasubramani et al., VLSI Symposium 2007).", "limits": "There is no silicon channel, gate metal or fixed charge, and the layer was put at the interface by hand. The potentials have no explicit long-range electrostatics. PET-MAD's energies favour large dipoles more than r²SCAN's do, so it probably exaggerates differences between layers. The slab's free faces can set its gap. The melt's height is fixed by an assumed volume for each oxide, which the added thickness mostly repeats.", "note": "This is one small glass. Its step scatters from glass to glass by 0.6 to 1.2 V, depending on the layer, so only the mean of many is a prediction. A state's shares are as the DFT code divides it among the atoms, and another division would give other shares.", "zero_of_the_shifts": "The blank only adds HfO₂ to HfO₂, which should shift nothing, yet its vacuum step lies 0.26 ± 0.05 V from that of the stack with no layer, for an unknown cause. So the zero of these shifts is unsure by about that much, and those from the blank were mostly more negative than the measured ones.", "threshold_shift_of_all_cells_V": {"mean": -1.085, "standard_error": 0.088, "cells": 127, "mean_from_the_stack_with_no_layer": -0.816}, "r2SCAN": {"vacuum_step_hafnia_less_silica_eV": 0.207, "slab_gap_eV": 3.872, "highest_filled_state_shares": {"Si": 0.0, "O": 0.96, "Hf": 0.04, "Sr": 0.0, "Ca": 0.0}, "lowest_empty_state_shares": {"Si": 0.26, "O": 0.66, "Hf": 0.01, "Sr": 0.05, "Ca": 0.02}, "threshold_shift_V": -1.735, "largest_force_left_eV_per_angstrom": 0.089, "dopants": {"Ca": {"effective_coordination_number": 4.03, "oxygen_bond_angstrom": 2.274, "share_of_its_oxygens_on_Si": 0.86, "share_of_its_oxygens_on_Hf": 0.43}, "Sr": {"effective_coordination_number": 5.05, "oxygen_bond_angstrom": 2.545, "share_of_its_oxygens_on_Si": 0.41, "share_of_its_oxygens_on_Hf": 0.66}}, "Si_O_Si_bridges": 43, "oxygens_on_one_Si": 10, "O_O_bonds": 0}, "structure_from_the_learned_potentials": {"cell_angstrom": [10.5, 10.5, 29.0], "elements": "Si O O O O O O O O O Si O Si O O Si Si Si O O O O Si O O O O O Si O O Si O O O Si Si O O O O O O O O Si O Si O O Si Si Si O Si Si Si Si O O Si O O Si O O O Si O O Si O O O Hf Hf Hf O O Hf Hf O O O O Hf O O O Hf O O Hf O O O Hf O O Hf Hf Hf O Hf O O O O Hf O Hf O O O Hf Hf O O O O Hf O Hf O Hf O O O O Hf O O O O O O O Hf O O O O Hf Hf O O O Sr Sr Ca Ca Sr O O Sr Sr O O O Sr", "tags": "1011111110001011000010010010010011111100010010001011111110001100110001112112111111112222111212121212212112212222211121222121221212221121112112221111111111111111", "positions_angstrom": [[7.536, 3.583, 14.004], [1.604, 3.578, 8.608], [8.992, 1.575, 9.678], [0.248, 2.844, 10.884], [6.446, 9.508, 15.418], [8.021, 9.681, 9.813], [7.225, 0.488, 12.012], [5.577, 4.809, 10.454], [5.376, 9.923, 10.647], [5.848, 6.997, 8.971], [1.526, 3.075, 7.075], [8.261, 9.441, 5.344], [8.524, 0.78, 12.968], [1.726, 1.472, 7.01], [8.216, 7.558, 15.017], [10.053, 6.709, 10.418], [8.939, 3.014, 5.99], [4.393, 4.19, 7.017], [9.164, 0.213, 7.467], [5.529, 4.785, 5.959], [3.735, 1.385, 10.035], [5.599, 0.946, 6.173], [9.341, 0.075, 5.85], [9.685, 6.635, 11.972], [7.541, 5.536, 7.529], [2.897, 3.779, 6.412], [2.567, 3.568, 11.076], [0.413, 10.182, 5.588], [8.28, 0.438, 8.788], [3.943, 8.225, 12.906], [4.138, 5.215, 8.25], [7.196, 8.347, 5.976], [0.556, 5.356, 10.232], [6.973, 8.374, 11.968], [0.714, 0.232, 9.979], [10.242, 1.326, 10.652], [1.334, 9.321, 9.433], [6.851, 4.303, 12.676], [1.435, 9.415, 7.828], [3.192, 10.084, 5.94], [8.231, 4.339, 5.287], [9.896, 0.653, 12.088], [5.116, 2.912, 7.713], [6.744, 0.899, 8.503], [8.653, 6.71, 9.537], [7.1, 5.345, 5.969], [7.702, 2.66, 7.014], [7.386, 6.855, 8.472], [2.836, 9.357, 10.074], [7.171, 6.848, 5.289], [1.261, 3.894, 10.129], [4.765, 5.925, 9.579], [3.417, 2.148, 11.466], [4.769, 2.852, 12.094], [4.123, 10.333, 9.717], [8.026, 9.151, 15.318], [6.942, 9.635, 11.046], [1.708, 10.411, 6.571], [7.702, 8.119, 7.506], [9.097, 1.572, 5.199], [5.362, 4.358, 12.002], [4.557, 5.541, 12.774], [4.488, 10.1, 8.169], [6.295, 1.896, 7.311], [0.48, 8.046, 9.993], [3.376, 3.689, 16.462], [5.653, 8.899, 5.994], [4.717, 10.113, 6.56], [10.487, 3.394, 6.501], [2.018, 6.559, 12.759], [3.542, 6.784, 12.284], [3.728, 6.646, 10.598], [4.717, 6.008, 23.801], [3.691, 6.925, 18.547], [7.938, 5.875, 16.44], [6.156, 9.511, 22.274], [2.686, 8.225, 19.571], [8.871, 5.616, 19.593], [9.006, 9.715, 16.485], [8.869, 0.635, 19.836], [1.982, 0.871, 19.397], [1.029, 4.49, 15.046], [10.337, 0.562, 18.553], [0.842, 4.054, 17.949], [2.275, 6.01, 23.75], [0.905, 2.51, 22.269], [9.968, 9.51, 23.801], [5.041, 0.761, 21.983], [1.241, 8.133, 18.113], [5.295, 0.964, 19.149], [6.483, 2.903, 15.001], [10.29, 7.76, 21.986], [0.476, 10.446, 16.584], [5.042, 7.759, 21.988], [5.518, 1.771, 17.354], [10.291, 4.261, 21.985], [1.453, 3.088, 16.352], [2.275, 2.51, 23.742], [5.977, 5.575, 15.879], [8.822, 4.258, 23.378], [6.159, 2.51, 22.279], [7.105, 4.232, 19.486], [9.968, 6.009, 23.801], [7.082, 7.836, 19.678], [7.386, 0.559, 18.697], [5.041, 4.258, 21.987], [2.317, 0.757, 21.787], [6.306, 6.031, 20.226], [0.906, 6.01, 22.275], [2.275, 9.513, 23.748], [3.569, 4.257, 23.375], [7.526, 2.512, 23.757], [7.569, 4.255, 21.794], [0.99, 2.546, 20.211], [10.305, 4.123, 19.625], [10.125, 7.29, 19.003], [7.569, 0.765, 21.794], [3.614, 2.015, 19.513], [7.568, 7.759, 21.793], [4.716, 9.509, 23.798], [3.569, 0.758, 23.373], [7.745, 4.122, 17.469], [6.156, 6.008, 22.277], [9.744, 6.531, 17.216], [3.57, 7.758, 23.376], [7.526, 9.513, 23.748], [1.171, 9.571, 20.249], [2.319, 4.261, 21.789], [6.021, 9.43, 20.129], [8.82, 7.759, 23.377], [9.97, 2.508, 23.798], [10.29, 0.759, 21.983], [8.895, 8.771, 19.628], [3.588, 9.932, 19.1], [4.717, 2.507, 23.801], [6.198, 2.502, 20.202], [5.377, 4.364, 18.471], [5.322, 3.708, 16.631], [7.526, 6.011, 23.75], [8.827, 2.764, 19.684], [0.925, 6.024, 20.079], [2.318, 7.759, 21.792], [0.906, 9.51, 22.273], [8.822, 0.759, 23.378], [2.004, 1.137, 17.36], [2.92, 1.033, 12.498], [0.035, 1.667, 15.74], [7.978, 1.605, 16.64], [1.596, 9.3, 12.912], [7.693, 6.63, 13.018], [0.492, 4.95, 13.008], [5.109, 10.234, 13.443], [8.461, 2.316, 13.48], [8.458, 4.785, 14.58], [1.244, 6.796, 16.003], [5.06, 7.635, 16.67], [8.605, 10.116, 14.05], [1.326, 9.201, 15.274], [7.106, 7.276, 17.765], [3.239, 4.463, 19.426]]}, "structure_after_r2SCAN": {"cell_angstrom": [10.5, 10.5, 29.0], "elements": "Si O O O O O O O O O Si O Si O O Si Si Si O O O O Si O O O O O Si O O Si O O O Si Si O O O O O O O O Si O Si O O Si Si Si O Si Si Si Si O O Si O O Si O O O Si O O Si O O O Hf Hf Hf O O Hf Hf O O O O Hf O O O Hf O O Hf O O O Hf O O Hf Hf Hf O Hf O O O O Hf O Hf O O O Hf Hf O O O O Hf O Hf O Hf O O O O Hf O O O O O O O Hf O O O O Hf Hf O O O Sr Sr Ca Ca Sr O O Sr Sr O O O Sr", "tags": "1011111110001011000010010010010011111100010010001011111110001100110001112112111111112222111212121212212112212222211121222121221212221121112112221111111111111111", "positions_angstrom": [[7.751, 3.706, 13.818], [1.604, 3.578, 8.608], [9.014, 1.59, 9.637], [0.284, 2.847, 10.851], [6.575, 9.491, 15.46], [8.028, 9.684, 9.809], [7.257, 0.641, 11.915], [5.578, 4.816, 10.416], [5.392, 9.957, 10.634], [5.848, 6.997, 8.971], [1.526, 3.075, 7.075], [8.261, 9.441, 5.344], [8.569, 0.927, 12.856], [1.726, 1.472, 7.01], [8.422, 7.707, 14.857], [10.066, 6.738, 10.398], [8.939, 3.014, 5.99], [4.393, 4.19, 7.017], [9.164, 0.213, 7.467], [5.529, 4.785, 5.959], [3.769, 1.426, 10.018], [5.599, 0.946, 6.173], [9.341, 0.075, 5.85], [9.679, 6.711, 11.935], [7.541, 5.536, 7.529], [2.897, 3.779, 6.412], [2.61, 3.599, 11.044], [0.413, 10.182, 5.588], [8.28, 0.438, 8.788], [4.013, 8.238, 12.863], [4.138, 5.215, 8.25], [7.196, 8.347, 5.976], [0.557, 5.375, 10.21], [6.987, 8.554, 12.071], [0.751, 0.271, 9.907], [10.277, 1.342, 10.601], [1.357, 9.339, 9.429], [6.908, 4.427, 12.594], [1.435, 9.415, 7.828], [3.192, 10.084, 5.94], [8.231, 4.339, 5.287], [9.929, 0.604, 12.004], [5.116, 2.912, 7.713], [6.744, 0.899, 8.503], [8.663, 6.719, 9.511], [7.1, 5.345, 5.969], [7.702, 2.66, 7.014], [7.386, 6.855, 8.472], [2.852, 9.391, 10.08], [7.171, 6.848, 5.289], [1.287, 3.92, 10.134], [4.759, 5.933, 9.569], [3.463, 2.192, 11.458], [4.818, 2.892, 12.087], [4.135, 10.369, 9.721], [8.173, 9.263, 15.275], [6.958, 9.738, 11.052], [1.708, 10.411, 6.571], [7.702, 8.119, 7.506], [9.097, 1.572, 5.199], [5.398, 4.397, 11.976], [4.573, 5.569, 12.737], [4.488, 10.1, 8.169], [6.295, 1.896, 7.311], [0.498, 8.067, 9.964], [3.69, 3.71, 16.185], [5.653, 8.899, 5.994], [4.717, 10.113, 6.56], [10.487, 3.394, 6.501], [2.038, 6.615, 12.723], [3.56, 6.811, 12.253], [3.722, 6.664, 10.567], [5.042, 6.135, 23.601], [3.7, 6.976, 18.181], [8.27, 5.982, 16.251], [6.481, 9.638, 22.075], [2.904, 8.337, 19.351], [9.18, 5.727, 19.356], [9.258, 9.781, 16.364], [9.183, 0.793, 19.68], [2.303, 0.979, 19.206], [1.263, 4.512, 14.944], [10.643, 0.705, 18.4], [1.18, 4.086, 17.758], [2.601, 6.137, 23.55], [1.231, 2.637, 22.069], [10.293, 9.637, 23.601], [5.366, 0.888, 21.783], [1.425, 8.413, 17.882], [5.625, 1.064, 18.962], [6.813, 2.948, 14.856], [10.615, 7.887, 21.787], [0.777, 10.406, 16.486], [5.368, 7.886, 21.788], [5.856, 1.89, 17.183], [10.617, 4.388, 21.785], [1.76, 3.078, 16.163], [2.601, 2.638, 23.543], [6.317, 5.653, 15.608], [9.147, 4.386, 23.178], [6.484, 2.637, 22.08], [7.412, 4.368, 19.274], [10.293, 6.136, 23.601], [7.422, 7.962, 19.506], [7.717, 0.687, 18.529], [5.367, 4.386, 21.787], [2.642, 0.885, 21.588], [6.6, 6.164, 20.022], [1.232, 6.138, 22.075], [2.601, 9.641, 23.548], [3.895, 4.385, 23.175], [7.852, 2.64, 23.557], [7.895, 4.382, 21.594], [1.318, 2.669, 20.016], [10.639, 4.236, 19.424], [10.393, 7.383, 18.736], [7.894, 0.892, 21.594], [3.939, 2.111, 19.294], [7.894, 7.887, 21.593], [5.042, 9.636, 23.599], [3.895, 0.885, 23.173], [8.069, 4.231, 17.263], [6.481, 6.136, 22.077], [10.113, 6.598, 16.938], [3.896, 7.885, 23.176], [7.851, 9.64, 23.548], [1.487, 9.695, 20.056], [2.645, 4.388, 21.589], [6.347, 9.542, 19.922], [9.146, 7.886, 23.177], [10.295, 2.636, 23.598], [10.615, 0.886, 21.783], [9.218, 8.87, 19.411], [3.903, 9.986, 18.924], [5.042, 2.634, 23.602], [6.505, 2.645, 19.988], [5.686, 4.542, 18.229], [5.624, 3.784, 16.43], [7.852, 6.138, 23.55], [9.146, 2.906, 19.481], [1.23, 6.19, 19.836], [2.644, 7.886, 21.593], [1.232, 9.637, 22.073], [9.147, 0.886, 23.178], [2.336, 1.12, 17.168], [2.961, 1.076, 12.478], [0.352, 1.645, 15.579], [8.393, 1.758, 16.504], [1.664, 9.339, 12.839], [7.688, 6.729, 12.991], [0.433, 5.045, 13.054], [5.212, 10.213, 13.504], [8.674, 2.514, 13.157], [8.733, 4.895, 14.33], [1.786, 6.77, 15.948], [5.346, 7.626, 16.55], [8.528, 10.424, 14.08], [1.6, 9.19, 15.147], [7.448, 7.323, 17.597], [3.576, 4.555, 19.268]]}, "run_times": ["melt and quench of 2 cells with the learned potential PET-MAD, 64 runs (160 atoms): 2,532 to 5,174 s each on 4 vCPUs (AMD EPYC, Intel Xeon).", "r²SCAN relaxation, 127 runs (160 atoms): 103 to 1,049 s each on 16 vCPUs (AMD EPYC, Intel Xeon).", "HSE06 single point, 4 runs (160 atoms): 415 to 643 s each on 16 vCPUs (AMD EPYC)."]}